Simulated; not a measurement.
{"formula": "Co2Ni8Rh", "space_group": "C2/m", "property": "relaxed structure and formation energy", "method": {"name": "r²SCAN", "program": "dft", "known_error": "On magnetic metals in our tests, it missed measured formation enthalpies by 0.08 eV per atom and volumes by 2% on average. Its competing phases and elements may have used any of our builds. Put on one zero, their energies agreed within 0.13 meV per atom in nine of ten, but about one magnetic run in fifty ended in another state."}, "notes": ["A learned potential took the relaxation's first steps, and DFT finished it. No distortion of lower symmetry was looked for, except any that an order of spins or orbitals brings, so the crystal may be unstable against one.", "The hull is built from a list of measured and predicted phases of these elements, in the same method. Most of those were relaxed by a learned potential and then loosely by DFT, which in a few left the potential's cell as it was.", "In our tests the cohesive energies of 22 transition metals missed by 0.4 eV per atom on average, and a compound carries its elements' errors in proportion.", "The states at the Fermi level are averaged over about 0.1 eV.", "A label such as Ni1 counts that element's sites, in the structure's order.", "The formation energy is relative to ferromagnetic fcc Co (lower in r²SCAN than its usual form), ferromagnetic fcc Ni and fcc Rh.", "Our list of phases has no other structure of this formula, so none was compared.", "r²SCAN puts the magnetic metals Cr, Fe and Co too low in energy beside many of their compounds, so one that has been made can seem unstable, most of all where that element is among its competing phases. In our tests, the formation energies of CoSb, Co₂P, Zr₂Co, HfCo₂, FeGe, FeSi and Cr₃Si lay about 0.1 to 0.2 eV per atom above measured ones, but those of Pt's alloys with Cr or Fe (CrPt₃, FePt, FePt₃ and Fe₃Pt) lay about as far below.", "The calculation leaves out spin–orbit coupling, which is strong on Rh, and can change or remove the moments, and with them the order and any gap.", "r²SCAN can give a metal moments that are too large, or that the real one lacks, and can choose the wrong order."], "structure": {"cell": {"a": 12.775, "b": 3.493, "c": 5.564, "beta": 104.82}, "sites": [["Co", "4i", 0.2732, 0, 0.3697], ["Ni", "4i", 0.0924, 0, 0.4553], ["Ni", "4i", 0.1841, 0, 0.9098], ["Ni", "4i", 0.3609, 0, 0.8136], ["Ni", "4i", 0.4515, 0, 0.2794], ["Rh", "2a", 0, 0, 0]], "relaxed_in": "r²SCAN", "before_relaxation": {"source": "a calculated one from the Alexandria database", "space_group": "C2/m", "cell": {"a": 12.865, "b": 3.544, "c": 5.625, "beta": 105.07}, "sites": [["Co", "4i", 0.2731, 0, 0.368], ["Ni", "4i", 0.0932, 0, 0.457], ["Ni", "4i", 0.1844, 0, 0.9107], ["Ni", "4i", 0.3604, 0, 0.8109], ["Ni", "4i", 0.4515, 0, 0.2784], ["Rh", "2a", 0, 0, 0]]}}, "values": {"formation_energy_eV_per_atom": 0.0, "energy_above_hull_meV_per_atom": 11, "cohesive_energy_eV_per_atom": 4.74, "band_gap_eV": 0.0, "states_at_fermi_level_per_eV_per_atom": 0.94, "unenhanced_sommerfeld_coefficient_mJ_per_K2_per_mol_of_atoms": 2.21, "density_g_per_cm3": 9.55, "volume_Å3_per_atom": 10.91, "magnetic_order": "ferromagnetic", "kind_of_order_is_decided_in_this_method": true, "net_moment_μB_per_formula_unit": 10.58, "dimensions_of_bonding": 3, "is_polar": false, "nearest_neighbours_Å": {"Co–Co": 2.44, "Co–Ni": 2.44, "Ni–Ni": 2.44, "Ni–Rh": 2.51}, "neighbours": {"Co": "2 Co at 2.44 Å and 10 Ni at 2.44 to 2.52 Å [cuboctahedron]", "Ni1": "8 Ni at 2.44 to 2.53 Å, 3 Co at 2.47 Å and 1 Rh at 2.51 Å [cuboctahedron]", "Ni2": "8 Ni at 2.45 to 2.50 Å, 3 Co (2 at 2.49 and 1 at 2.52 Å) and 1 Rh at 2.53 Å [cuboctahedron]", "Ni3": "3 Co (1 at 2.44 and 2 at 2.48 Å), 7 Ni at 2.45 to 2.58 Å and 2 Rh at 2.52 Å [cuboctahedron]", "Ni4": "9 Ni at 2.44 to 2.58 Å, 1 Co at 2.46 Å and 2 Rh at 2.52 Å [cuboctahedron]", "Rh": "12 Ni (2 at 2.51, 8 at 2.52 and 2 at 2.53 Å) [cuboctahedron]"}, "shortest_distances_of_other_pairs_Å": {"Rh–Rh": 3.49, "Co–Rh": 3.57}, "lowest_mixture_of_other_formulas": [{"formula": "CoNi8", "space_group": "I4/mmm", "share_of_atoms": 0.777, "formation_energy_eV_per_atom": -0.007, "structure_is_from": "Alexandria"}, {"formula": "Co7Rh6", "space_group": "R-3m", "share_of_atoms": 0.177, "formation_energy_eV_per_atom": -0.029, "structure_is_from": "our own calculations"}, {"formula": "Ni4Rh", "space_group": "I4/m", "share_of_atoms": 0.045, "formation_energy_eV_per_atom": -0.002, "structure_is_from": "Alexandria"}], "energy_above_that_mixture_meV_per_atom": 11}, "notes_on_the_results": {"notes": ["The relaxed crystal is itself among the listed phases, one from Alexandria."]}, "run_times": {"relaxation_and_ground_state": ["The learned potential PET-OMat, first guess at the structure, which DFT may not use (11 atoms): 9 s on 4 vCPUs (AMD EPYC).", "r²SCAN single point, 2 runs (11 atoms): 13 s (80 k-points, spin-polarised) and 16 s (280 k-points, light settings) on 4 vCPUs (AMD EPYC).", "r²SCAN single point, 59 runs (spin-polarised): from 7 s (11 atoms, 280 k-points, light settings) to 2.8 min (44 atoms, 96 k-points, light settings) on 16 vCPUs, summing to 21 min.", "r²SCAN relaxation, 6 runs (spin-polarised): from 24 s (11 atoms, 336 k-points, 5 steps) to 2.1 min (11 atoms, 800 k-points, 5 steps) on 16 vCPUs (AMD EPYC), summing to 5.5 min.", "r²SCAN single point with band energies, 2 runs (11 atoms, 800 k-points, bands at 241 k-points, spin-polarised): 39 to 47 s each on 16 vCPUs (AMD EPYC).", "Together these used 7.5 vCPU-hours."]}}